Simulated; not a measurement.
{"formula": "Zr6CoIn2", "space_group": "P-62m", "property": "phonon-limited electrical resistivity", "method": {"name": "An attempt at harmonic phonons and their coupling to the electrons by linear response in r²SCAN, without spin–orbit coupling, and then at the Boltzmann equation, whose result our own script scales to the converged plasma energy", "program": "dft", "known_error": "In our tests it gave 0.35 to 1.6 times the measured resistivities of 37 compounds, and typically 0.85 times."}, "notes": ["The DFT code relaxed the crystal again in r²SCAN, where its volume is the same. Linear response gave its harmonic phonons and their coupling to the electrons, on a mesh that stands for a supercell 14 Å wide. The electrons' smearing of 0.4 eV, with which the phonons were calculated, can hide a weak charge-density wave. For the sums over the Fermi surface, the phonons and their coupling were interpolated onto a much denser mesh.", "The remaining notes are on the crystal's structure and ground state.", "r²SCAN puts the magnetic metals Cr, Fe and Co too low in energy beside many of their compounds, so one that has been made can seem unstable, most of all where that element is among its competing phases."], "caution": "Some of these results are doubtful; see the notes after them.", "structure": {"cell": {"a": 8.125, "c": 3.394}, "sites": [["Zr", "3f", 0.3899, 0, 0], ["Zr", "3g", 0.7607, 0, 0.5], ["Co", "1a", 0, 0, 0], ["In", "2d", "1/3", "2/3", 0.5]], "relaxed_in": "r²SCAN", "starting_structure": "a calculated one from the Materials Cloud three-dimensional crystals database, as copied in the data set Massive Atomic Diversity"}, "values": {"resistivity_300K_microohm_cm": null}, "ground_state": {"method": "r²SCAN", "program": "dft", "energy_above_hull_meV_per_atom": 23, "magnetic_order": "ferromagnetic", "kind_of_order_is_decided_in_this_method": false}, "notes_on_the_results": {"notes": ["No value is given. The ground state has moments, which a run in PBEsol didn't keep, and this calculation is of the crystal without them.", "The run's numbers follow all the same. They may be far off.", "By the Boltzmann equation, phonons give a perfect crystal 141 μΩ cm at 300 K, as the inverse of its mean conductivity. It is 254 in the plane of a and b, and 74.6 along c.", "Carriers, in r²SCAN: a plasma energy of 3.34 eV, 1.41 states per eV per atom at the Fermi level, and a root mean square speed of 0.26 × 10⁶ m/s. The plasma energy is a root mean square over directions. It is 2.05 in the plane of a and b, and 5.01 along c. The density of states is averaged over much less than 0.1 eV, and a mean over that range differs from it.", "Scattering: λ = 1.08, and λ_tr = 1.54 with each collision counted by how much it turns the current. Half of λ_tr comes from phonons under 9.6 meV. The lifetime, by Drude's formula, is 3.10 fs.", "In μΩ cm, the resistivity is 1207 λ_tr over the square of the plasma energy in eV, times 0.98 for how fully 300 K excites the phonons, and times 0.86 for the rest: the current favours the states that scatter least, and the bands change within kT of the Fermi level. With only the temperature and the phonons' excitation changed, as in Ziman's formula, it rises by 0.347% per K at 300 K, and falls to 28.5 μΩ cm at 77 K, where that formula errs high. Half of the resistivity at 77 K comes from phonons under 8.2 meV.", "The mean free path, weighted by the current, is 1.06 nm. That is so short that a real crystal's resistivity would begin to saturate, below this value. A square wire 8 nm wide along c, the best of three directions at right angles, would have 77.6 μΩ cm, if its walls scatter every electron diffusely. Wires in other directions may differ: in our two tests on cubic metals, they gave up to 7% more in NiAl, and about twice as much in ReO₃.", "By Drude's formula, the resistivity is scaled from the plasma energy on the Fermi surface's mesh to the converged one. The mean free path isn't scaled, and its change with the mesh isn't given. With an eighth of the points on the mesh for the Fermi surface, the resistivity comes out 1% lower, and changes by up to 3% along single directions, and the wire's differs by 3%. The full mesh's density of states is within 3% of the converged one. The phonons' own mesh wasn't refined.", "The Fermi level lies on a narrow peak, where the density of states is 27% above its mean over about 0.2 eV either way. The smeared phonons don't feel that peak, and scattering would wash it out, so λ may be too high. Spin fluctuations are left out, and if they are strong here they would add to the resistivity.", "The remaining notes are on the crystal's structure and ground state.", "The magnetic order is undecided, since a rougher run with opposed spins, which are slight within the atomic spheres, ended near or below parallel spins and wasn't followed up. DFT often gives a metal weak moments that the real one lacks, so this one's may not be real."]}, "run_times": {"this_property": ["r²SCAN single point, 2 runs (9 atoms): 13 s (63 k-points) and 36 s (540 k-points) on 4 vCPUs (Intel Xeon).", "r²SCAN relaxation (9 atoms, 275 k-points, 4 steps): 40 s on 4 vCPUs (Intel Xeon).", "r²SCAN DFPT electron–phonon coupling with its ground state, Boltzmann resistivity and Eliashberg equations (9 atoms, 128 k-points, 16-point q-mesh, 3,456-point fine k- and q-mesh): 10 min on 60 vCPUs (Intel Xeon).", "Together these used 10 vCPU-hours."]}}